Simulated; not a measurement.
{"formula": "Ra2YCr3O8", "space_group": "P4/mmm", "property": "relaxed structure and formation energy", "method": {"name": "r²SCAN+U (U = 1 eV on Cr)", "program": "dft", "known_error": "On oxides and halides with a U in our tests, it missed measured formation enthalpies by 0.03 eV per atom and volumes by 1% on average."}, "notes": ["DFT took every step of the relaxation. No distortion of lower symmetry was looked for, except any that an order of spins or orbitals brings, so the crystal may be unstable against one.", "The values with spin–orbit coupling rest on a further run, with no atom moved and the spins started along c. All the others leave it out.", "The hull is built from a list of measured and predicted phases of these elements, in the same method. Most of those were relaxed by a learned potential and then loosely by DFT, which in a few left the potential's cell as it was.", "The energies of the metals with a U, and of O₂, F₂ and Cl₂, each have a shift that is fitted to measured formation enthalpies.", "The states at the Fermi level are averaged over about 0.1 eV.", "A label such as Cr1 counts that element's sites, in the structure's order.", "The formation energy is relative to bcc Ra, hcp Y (ferromagnetic in r²SCAN, unlike the real metal; the moments lower that metal by about 40 meV per Y atom), Cr's fitted energy and O₂'s fitted energy.", "Our list of phases has no other structure of this formula, so none was compared.", "Nearly all the compounds of Ra from which the hull is built are copies of like elements' compounds, so a missing competing phase is likelier than usual.", "Radium has no stable isotope, so this crystal is radioactive.", "r²SCAN+U can choose the wrong magnetic order, or give one to a crystal that really has none."], "caution": "Some of these results are doubtful; see the notes after them.", "structure": {"cell": {"a": 3.959, "c": 11.635}, "sites": [["Ra", "2g", 0, 0, 0.3322], ["Y", "1a", 0, 0, 0], ["Cr", "1d", 0.5, 0.5, 0.5], ["Cr", "2h", 0.5, 0.5, 0.1574], ["O", "2e", 0, 0.5, 0.5], ["O", "2h", 0.5, 0.5, 0.3187], ["O", "4i", 0, 0.5, 0.12]], "relaxed_in": "r²SCAN+U (U = 1 eV on Cr)", "before_relaxation": {"source": "a guess, made by putting other elements into another crystal's structure, with its cell estimated from like compounds, by learned potentials and a fit to DFT's volumes", "space_group": "P4/mmm", "cell": {"a": 3.907, "c": 11.641}, "sites": [["Ra", "2g", 0, 0, 0.3338], ["Y", "1a", 0, 0, 0], ["Cr", "1d", 0.5, 0.5, 0.5], ["Cr", "2h", 0.5, 0.5, 0.1572], ["O", "2e", 0, 0.5, 0.5], ["O", "2h", 0.5, 0.5, 0.3197], ["O", "4i", 0, 0.5, 0.1214]]}}, "values": {"formation_energy_eV_per_atom": -2.711, "energy_above_hull_meV_per_atom": 94, "band_gap_eV": 0.0, "states_at_fermi_level_per_eV_per_atom": 0.12, "unenhanced_sommerfeld_coefficient_mJ_per_K2_per_mol_of_atoms": 0.29, "density_g_per_cm3": 7.51, "volume_Å3_per_atom": 13.03, "magnetic_order": "ferrimagnetic", "kind_of_order_is_decided_in_this_method": true, "net_moment_μB_per_formula_unit": 3.38, "formation_energy_with_spin_orbit_eV_per_atom": -2.711, "band_gap_with_spin_orbit_eV": 0.0, "states_at_fermi_level_with_spin_orbit_per_eV_per_atom": 0.11, "dimensions_of_bonding": 3, "is_polar": false, "nearest_neighbours_Å": {"Cr–O": 1.88, "Y–O": 2.42, "Ra–O": 2.78}, "neighbours": {"Ra": "12 O (4 at 2.78, 4 at 2.80 and 4 at 3.16 Å) [RaO₁₂ cuboctahedron]", "Y": "8 O at 2.42 Å [YO₈ cube]", "Cr1": "6 O (4 at 1.98 and 2 at 2.11 Å) [CrO₆ octahedron]", "Cr2": "5 O (1 at 1.88 and 4 at 2.03 Å) [CrO₅ square pyramid]", "O1": "2 Cr at 1.98 Å (180° apart) and 4 Ra at 2.78 Å", "O2": "2 Cr at 1.88 and 2.11 Å (180° apart) and 4 Ra at 2.80 Å", "O3": "2 Cr at 2.03 Å (155° apart), 2 Y at 2.42 Å and 2 Ra at 3.16 Å"}, "shortest_distances_of_other_pairs_Å": {"Y–Cr": 3.35, "Ra–Cr": 3.41, "Cr–Cr": 3.66, "Ra–Y": 3.87, "Ra–Ra": 3.9, "Y–Y": 3.96}, "lowest_mixture_of_other_formulas": [{"formula": "RaCr2O4", "space_group": "Pmmn", "share_of_atoms": 0.7, "formation_energy_eV_per_atom": -2.54, "structure_is_by_analogy": true}, {"formula": "Ra3Y4O9", "space_group": "R32", "share_of_atoms": 0.229, "formation_energy_eV_per_atom": -3.484, "structure_is_by_analogy": true}, {"formula": "YCrO3", "space_group": "Pnma", "share_of_atoms": 0.071, "formation_energy_eV_per_atom": -3.226, "structure_is_from": "the Materials Project"}], "energy_above_that_mixture_meV_per_atom": 94}, "notes_on_the_results": {"notes": ["Through its 12 O, Ra shares faces with 5 Ra, 1 Y and 8 Cr, and corners with 8 Ra and 4 Y. Through its 8 O, Y shares faces with 2 Ra, edges with 4 Y and 8 Cr, and corners with 8 Ra. Through its 6 O, Cr1 shares faces with 8 Ra, and corners with 6 Cr (Cr–O–Cr 180°). Through its 5 O, Cr2 shares faces with 4 Ra, edges with 4 Y, and corners with 5 Cr (Cr–O–Cr 155 to 180°).", "The relaxed crystal is itself among the listed phases, one built by analogy with a form of Ba₂YCr₃O₈.", "Occupations of the d shells' natural orbitals, out of 1 for each spin, with U = 1 eV on Cr: Cr1, majority 0.98 × 2, 0.90, 0.33, 0.27 and minority 0.27, 0.21, 0.14, 0.12 × 2; Cr2, majority 0.99, 0.98 × 2, 0.37, 0.31 and minority 0.21, 0.20, 0.13 × 2, 0.09.", "The electrons with a U may settle in several states, and this is the lowest that a search found in this cell.", "The crystal comes out as a metal with its U, which suits insulators: a U favours moments, and an order of charges or orbitals that would open a gap can be missed."]}, "run_times": {"relaxation_and_ground_state": ["r²SCAN+U single point, 16 runs (14 atoms): from 21 s (128 k-points, light settings) to 1.9 min (128 k-points, spin-polarised, light settings) on 4 vCPUs (Intel Xeon), summing to 14 min.", "r²SCAN+U single point, 13 runs (spin-polarised): from 10 s (28 atoms, 64 k-points, light settings) to 2.4 min (28 atoms, 300 k-points) on 16 vCPUs, summing to 8.6 min.", "r²SCAN+U search for the lowest filling of the orbitals, 2 runs (14 atoms, 16 k-points, spin-polarised, light settings): 19 to 59 s each on 4 vCPUs (Intel Xeon).", "r²SCAN+U relaxation, 3 runs (spin-polarised): from 72 s (14 atoms, 200 k-points, 9 steps) to 3.2 min (28 atoms, 120 k-points, 7 steps) on 16 vCPUs, summing to 5.6 min.", "r²SCAN+U single point with band energies, 2 runs (14 atoms, 600 k-points, spin-polarised): 51 s (bands at 6 k-points) and 72 s (bands at 126 k-points) on 16 vCPUs (Intel Xeon).", "r²SCAN+U single point with density of states (14 atoms, 128 k-points, 1,024-point k-mesh for the density of states, spin-polarised): 32 s on 16 vCPUs (Intel Xeon).", "r²SCAN+U+SOC single point with density of states (14 atoms, 128 k-points, 1,024-point k-mesh for the density of states): 1.9 min on 16 vCPUs (AMD EPYC).", "Together these used 6.0 vCPU-hours."]}}